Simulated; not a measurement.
{"formula": "CaCO3", "space_group": "R-3c", "property": "the elastic constants, and the bulk, shear and Young's moduli", "method": {"name": "small strains, starting from the crystal as relaxed in r²SCAN", "program": "our DFT code", "run_in": "r²SCAN", "as_run": ["Our DFT code strained the relaxed crystal, in r²SCAN."], "by_quantity": ["bulk modulus: r²SCAN, Hill's mean"], "in_general": "The cell is strained slightly along each independent direction, its atoms are relaxed, and the elastic constants are read from the stresses, in the ground state's own method and magnetic order. The moduli are Hill's means for a dense polycrystal at 0 K. They say how a perfect crystal gives at first, and nothing of when it yields or breaks. Our DFT code, VASP or ABINIT gives the forces and stresses, and our own scripts fit the constants to them. Outside our DFT code they also relax the atoms, and they correct VASP's stress for its cutoff."}, "notes": ["Our DFT code strained the relaxed crystal, in r²SCAN."], "caution": "Some of these results are doubtful; see the notes after them.", "values": {"bulk_modulus_in_GPa": 83, "shear_modulus_in_GPa": 33, "Young's_modulus_in_GPa": 88}, "structure": {"cell": {"a": 5.003, "c": 16.97}, "sites": [["Ca", "6b", 0, 0, 0], ["C", "6a", 0, 0, 0.25], ["O", "18e", 0.2571, 0, 0.25]], "relaxed_in": "r²SCAN", "starting_structure": "a measured one from the Crystallography Open Database"}, "notes_on_the_results": {"notes": ["Elastic constants in GPa (atoms relaxed under strains of about 1%, x along a and y in the plane of a and b): C₁₁ = 160, C₁₂ = 66.0, C₁₃ = 60.7, C₃₃ = 89.5, C₄₄ = 35.9, C₁₄ = 21.4.", "A polycrystal, by Hill's mean: bulk modulus 83.2 GPa, shear modulus 33.4 GPa, Young's modulus 88.4 GPa, Poisson's ratio 0.32. The crystal is so anisotropic that the mean is only a rough guide, since Reuss's and Voigt's bounds put the shear modulus between 28.4 and 38.4 GPa."]}, "run_times": {"this_calculation": ["Our DFT code, r²SCAN relaxation in a fixed cell for the elastic constants, 4 runs (10 atoms, 196 k-points, 5 steps): 7 to 29 s each on 16 vCPUs (AMD EPYC), summing to 54 s.", "Our DFT code, r²SCAN relaxation in a fixed cell for the elastic constants (10 atoms, 196 k-points, 1 step): 6 s on 4 vCPUs (AMD EPYC).", "Together these used 15 vCPU-minutes."]}}